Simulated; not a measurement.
{"formula": "CuHg2AlS4", "space_group": "I-4", "property": "point defect", "of": {"defect": "Cu on Al's site"}, "method": {"name": "r²SCAN supercell at one k-point, searched from several starting structures in PBEsol, corrected for its size, and set against HSE06's band edges", "program": "VASP 6.6.1, with our DFT code for the band edges and the permittivity, and pydefect 0.10.1 for the correction"}, "notes": ["Charges from +2 to −4 were calculated, in a supercell of 48 atoms whose images lie 10.5 Å apart. There, at one mean-value k-point, away from Γ, VASP relaxed 24 defect structures with PBEsol, and then, with r²SCAN, the best at each charge that the defect held. A relaxation stops, often at its first step in the second functional, once it is predicted to gain under 4 meV more in the first or 8 meV in the second, and that gain is counted. One that runs out of steps may have up to 50 meV left. The size correction (after Kumagai and Oba) uses a static permittivity of 14.1 to 19.0 by axis, from our DFT code's perturbation theory with r²SCAN. That functional gives this crystal a direct gap of only 0.50 eV, so the permittivity is a rough one, from a coarse k-mesh that avoids the points of high symmetry.", "Where Cu has a partly filled d or f shell, its levels are less sure, since r²SCAN misplaces such a shell.", "Each charge's spin was chosen at a k-point that splits degenerate levels, and in PBEsol unless another came close there, so a higher one may be the true one. Only the nearest neighbours are listed, so longer bonds may be left out.", "The remaining notes are on the crystal's structure and ground state.", "r²SCAN puts Cu's and Ag's filled d levels too high, so such a compound's gap is typically 0.6 to 1.1 eV too narrow, and can close."], "caution": "Some of these results are doubtful; see the notes after them.", "values": {"host_band_gap_eV": 1.33, "stable_charges": null, "transition_levels": [{"charges": "0/-1", "above_valence_band_eV": null, "below_conduction_band_eV": null}, {"charges": "-1/-2", "above_valence_band_eV": null, "below_conduction_band_eV": null}], "formation_energy_with_fermi_level_at_valence_band_top_eV": {"0": null, "-1": null, "-2": 2.42}, "formation_energy_with_fermi_level_in_mid_gap_eV": null, "growth_for_these_energies": {"favours_the_defect": "most", "chemical_potentials_from_elements_at_0_K_eV": {"Cu": -0.62, "Al": -3.27}, "in_equilibrium_with": ["the phases into which the crystal would decompose, in its place", "solid CuAlS₂ from the Materials Project", "solid Cu₃AlS₄ from our own calculations"]}, "opposite_growth": {"chemical_potentials_from_elements_at_0_K_eV": {"Cu": -0.42, "Al": -2.5}, "in_equilibrium_with": ["the phases into which the crystal would decompose, in its place", "elemental Hg", "solid HgS from the Materials Project", "solid CuAlS₂ from the Materials Project", "solid HgAl₂S₄ from the Materials Project"], "adds_to_formation_energy_eV": 0.58}, "unpaired_electrons": {"0": 2, "-1": 1, "-2": 0}}, "structure": {"cell": {"a": 5.648, "c": 10.938}, "sites": [["Cu", "2a", 0, 0, 0], ["Hg", "2b", 0, 0, 0.5], ["Hg", "2c", 0, 0.5, 0.25], ["Al", "2d", 0, 0.5, 0.75], ["S", "8g", 0.2057, 0.2531, 0.8745]], "relaxed_in": "r²SCAN", "starting_structure": "a calculated one from the Alexandria database"}, "ground_state": {"method": "r²SCAN", "program": "our DFT code", "energy_above_hull_meV_per_atom": 16, "magnetic_order": "none"}, "notes_on_the_results": {"notes": ["Aligned by the mean electrostatic potential, HSE06's valence-band top lies 0.64 eV below r²SCAN's, and its conduction-band bottom 0.18 eV above r²SCAN's, whose gap is 0.51 eV with the supercell's settings. These values leave out spin–orbit coupling, which narrows the ground state's gap by 0.03 eV. Unless it is said below, a deep level stays put while those edges move, so its depth changes by that edge's shift.", "It isn't known whether the defect can turn positive.", "At a charge of −2, it has 4 S at 2.27 Å, where Al had 4 S at 2.27 Å. At a charge of −1, with one unpaired electron and 32% of the atoms' spin on two Cu, it has 4 S at 2.27 Å, where Al had 4 S at 2.27 Å. At a charge of 0, with two unpaired electrons and 50% of the atoms' spin on five Cu, it has 4 S at 2.27 Å, where Al had 4 S at 2.27 Å.", "These energies put the crystal 16 meV per atom above its competing phases of other formulas, which is within the functional's error, so it is taken as level with them, which narrows the chemical potentials' range or fixes them.", "The following capture's numbers are only for information, and aren't settled, since the energy of one of its two charges isn't. At a charge of −1 the defect can capture a hole from the valence-band top, which frees 0.82 eV. The atoms then move, by 1.8 amu^½ Å in mass-weighted distance, and give 0.12 eV to phonons, so the emission peaks at 0.70 eV. Of that relaxation, 0.09 eV is the correction for the cell's size, mostly for the ions' polarisation beyond it. The motion and its forces are only those within the cell. They relax too little within the cell for the phonons' energy to be told from noise, but by a classical estimate the band is 0.19 eV wide at half its height at 300 K. As it came, that energy is 23 meV, for a Huang–Rhys factor of 5.1, which is only for information. The two states' parabolas cross 1.0 eV up, which is the classical barrier to capture without light. Any error in HSE06's gap passes into these energies. This isn't the light of a transition within Cu's own d or f shells, which wasn't calculated. With so little relaxation the barrier can't be told from noise either. In our tests in GaN, this method's emission peaks were 0.15 to 0.9 eV too low.", "This method gives each carrier all of its band edge's move from r²SCAN to HSE06, or none of it, though a carrier may really take a part. Carriers that several atoms near the defect share are given none, which may leave the calculated state too low at a charge of +2, +1, 0 and −1. So the energy at a charge of +2, +1, 0 or −1 turns on that, and isn't settled. That leaves the list of stable charges, the formation energy in mid-gap and the levels (0/−1) and (−1/−2) unsettled.", "These numbers aren't settled, and are only for information. Counted from the valence-band top, the runs put the level (0/−1) at 0.82 eV and the level (−1/−2) at 1.24 eV. In mid-gap the formation energy came out at 0.36 eV.", "With the Fermi level less than 0.13 eV below the conduction-band bottom its energy is below zero, so it would form until it had pushed the Fermi level back.", "With two or more holes, this defect may have a lower structure than the search found, since the atoms around it can then bond or move in more ways than were tried. So the values that this is likeliest to change aren't given, and the others are for the structures that were found."], "on_the_method": {"known_error": "This sort of defect wasn't checked systematically, but donors' levels deeper than 0.1 eV were 0.4 eV from measured ones on average, and anion vacancies' 0.6 eV; formation energies were 0.5 eV off for Schottky and Frenkel pairs, nearly all in halides, and a like calculation of neutral oxygen vacancies was 0.8 eV off."}}, "run_times": {"this_property": ["Our DFT code, r²SCAN single point (8 atoms, 4×4×4 k-mesh): 11 s on 4 vCPUs (Intel Xeon Platinum 8259CL).", "Our DFT code, HSE06 single point with band energies (8 atoms, 5×5×5 k-mesh, bands at 1 k-point): 36 s on 16 vCPUs (AMD EPYC).", "Our DFT code, r²SCAN single point with band energies (8 atoms, 5×5×5 k-mesh, bands at 4 k-points): 7 s on 4 vCPUs (Intel Xeon).", "Our DFT code, r²SCAN DFPT permittivity and Born charges with their ground state (8 atoms, 4×4×4 k-mesh): 10 min on 4 vCPUs (Intel Xeon Platinum 8259CL).", "Our DFT code, r²SCAN DFPT Γ-point phonons with their ground state (8 atoms, 4×4×4 k-mesh): 30 min on 4 vCPUs (Intel Xeon Platinum 8259CL).", "pydefect, finite-size charge corrections, 29 runs: 2 to 4 s each on 4 vCPUs, summing to 84 s.", "Its runs, timed or not, include those on the perfect crystal, and any on an element, but not those behind its hull of competing phases."]}}